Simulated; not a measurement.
{"formula": "Co28Ni", "space_group": "I-43m", "property": "magnetic ground state among collinear orders", "method": {"name": "r²SCAN", "program": "dft", "known_error": "On metals of V to Ni other than oxides and halides in our tests, it told rightly whether a magnet has a net moment or is an antiferromagnet in 82 of 96, made strong magnets' net moments 14% too large on average, and gave moments to 13 of 22 that have no magnetic order. Its competing phases and elements may have used any of our builds. Put on one zero, their energies agreed within 0.13 meV per atom in nine of ten, but about one magnetic run in fifty ended in another state."}, "notes": ["The moments are spins alone, and a site's is that within a sphere whose radius is about 0.4 of its atom's shortest bond.", "A label such as Co1 counts that element's sites, in the structure's order.", "Moments that are too large can reverse the polarisation's sign, as they do in iron.", "r²SCAN puts the magnetic metals Cr, Fe and Co too low in energy beside many of their compounds, so one that has been made can seem unstable, most of all where that element is among its competing phases.", "In our tests r²SCAN made most magnetic metals' net moments too large, a few by over half. A weak moment can be several times too large, and even a large one may not be real."], "caution": "Some of these results are doubtful; see the notes after them.", "values": {"magnetic_order": "ferromagnetic", "kind_of_order_is_decided_in_this_method": true, "net_moment_μB_per_formula_unit": 51.92, "magnetisation_T": 1.92, "site_moments_μB": {"Co1": 2.07, "Co2": 1.93, "Co3": 1.96, "Ni": 0.69}, "spin_polarisation_at_fermi_level_percent": -67, "list_of_orders": [{"order": "parallel spins", "energy_meV_per_magnetic_atom": 0}, {"order": "spins opposed in none of the Co2–Co2 pairs at 2.20 Å, none of the Co2–Co3 pairs at 2.31 Å, none at 2.42 Å and all of the Co1–Co3 pairs at 2.44 Å (0.5 μB on Ni)", "energy_meV_per_magnetic_atom": 128}, {"order": "spins opposed in none of the Co2–Co2 pairs at 2.20 Å, none of the Co2–Co3 pairs at 2.31 Å, all at 2.42 Å and none of the Co1–Co3 pairs at 2.44 Å", "energy_meV_per_magnetic_atom": 222}]}, "structure": {"cell": {"a": 8.573}, "sites": [["Co", "8c", 0.1801, 0.1801, 0.1801], ["Co", "24g", 0.0907, 0.0907, 0.7184], ["Co", "24g", 0.1423, 0.1423, 0.4595], ["Ni", "2a", 0, 0, 0]], "relaxed_in": "r²SCAN", "starting_structure": "a calculated one from the Open Quantum Materials Database"}, "ground_state": {"method": "r²SCAN", "program": "dft", "energy_above_hull_meV_per_atom": 48}, "notes_on_the_results": {"notes": ["By their coarse meshes of k-points, the list's energies can be several meV off.", "The polarisation is averaged over about 0.1 eV, and is negative since it favours the minority spin.", "This is the lowest state found from 12 collinear starts. The list's distances and energies, per Co or Ni atom, are from rougher runs with fewer k-points, on the structure relaxed from parallel spins. The list leaves out further states, from +277 up."]}}